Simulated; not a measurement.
{"material": "Ag(001) on TiAl-ended Ti₃AlC(001) (antiperovskite structure)", "family": "metal films on conducting carbides and nitrides", "design": {"metal": "Ag(001)", "substrate": "Ti3AlC(001):TiAl"}, "interface": "Ag(001) on TiAl-ended Ti₃AlC(001) (antiperovskite structure)", "metal_structure": "fcc", "model": "A clean film on a clean face, at 0 K. It is strained to a common cell with at least six of its atoms to a layer, and never to a smaller one or a multiple of that, even where the two lattices match, so it usually meets the face at many different sites. The work of adhesion is the work to part them, or twice the metal's surface energy if that is less. The contact angle follows from it by the Young–Dupré equation.", "method": "r²SCAN+rVV10 with PAW at 450 eV, in the DFT code. The learned potential PET-MAD searched for the face's reconstruction and the film's placing, and DFT relaxed the lowest that it found, with the ceramic's lower half held and the film's outer layers rigid. There is no dipole correction. Each material's crystal and surface energy, and an insulator's band edges, were calculated once beforehand, and aren't among this design's timed runs.", "check_against_measurements": {"summary": "The work of adhesion was compared with published wetting, mostly read at second hand (Samsonov 1980, Xiao 1996, Nicholas 1998, Frage 2002, and others). Nearly all is of liquid drops, whose works were divided by 0.78, the median ratio of the liquids' measured tensions to the calculated surface energies. Only six pairs on these crystals were scored, too few for a verdict. Changes between Ag, Cu, Co and Ni on TiN were 0.89 J/m² off, against 1.68 for predicting none. The one change of substrate was 2.7 J/m² off, against a single doubtful angle for Co on ZrN, so the least change is supported only for a change of metal. On TiN and TiC, Ag, Cu, Co and Sn came out 0.5 to 1.2 J/m² too high. Pairs that reacted in the laboratory or were disputed were left out, though some are allowed here, such as Co on TiC. The angle was not scored, and the height is unchecked. Those six are all on the rock salt structure. Two that were found later, Cu on Mo₂C and Ag on Ti₂SnC, were missed by 0.1 and 0.2 J/m². The second was calculated to wet fully, so its value is just twice silver's surface energy. The other structures are unchecked, as are films of Sb, Bi and compounds.", "properties": {"work of adhesion": {"bar": "missed, with an error in a change of 1.30 J/m² where at most 0.45 was allowed, on 4 independent changes where 8 were needed", "least_change_taken_as_resolved": "1.5 J/m²"}}}, "warnings": ["This face's ending names its highest atoms, or an ionic crystal's highest cation, which needn't make up its whole outer plane."], "work_of_adhesion_J_per_m2": 2.34, "work_to_part_J_per_m2": 2.34, "work_to_part_before_sides_relax_J_per_m2": 2.49, "work_to_part_by_PET_MAD_J_per_m2": 1.94, "given_back_as_sides_relax_J_per_m2": {"film": 0.12, "ceramic": 0.03}, "contact_angle_degrees": 36, "metal_surface_energy_J_per_m2": 1.29, "ceramic_surface_energy_mean_of_both_faces_J_per_m2": 2.25, "first_layer_above_highest_ceramic_atom_angstrom": 2.19, "first_layer_to_nearest_ceramic_atom": {"Ag–Ti": {"least_angstrom": 2.64, "mean_angstrom": 2.84, "film_atoms": 10, "film_atoms_near_the_least": 8, "near_means_within_angstrom": 0.35}, "Ag–Al": {"least_angstrom": 2.53, "mean_angstrom": 2.83, "film_atoms": 10, "film_atoms_near_the_least": 7, "near_means_within_angstrom": 0.35}, "Ag–C": {"least_angstrom": 4.46, "mean_angstrom": 4.65, "film_atoms": 10, "film_atoms_near_the_least": 9, "near_means_within_angstrom": 0.35}}, "in_the_top_angstrom_of_a_cell_of_the_bare_face": "1 Ti and 1 Al", "area_angstrom2": 86.5, "film_principal_strains": [0.0209, 0.0209], "angle_as_laid_between_film_shortest_in_plane_bond_and_face_shortest_repeat_degrees": 8.1, "k_mesh": [3, 3, 1], "crystals": ["Ti₃AlC is indexed in Pm-3m, with a = 4.160 Å, as DFT relaxed it. It started from the Materials Project's entry mp-3271, which PET-MAD relaxed first."], "structure_relaxed_by_PET_MAD": {"cell_angstrom": [[4.16, 8.321, 0.0], [-8.321, 4.16, 0.0], [0.0, 0.0, 25.793]], "elements": ["Ti", "Ti", "Ti", "Ti", "Ti", "Al", "Al", "Al", "Al", "Al", "Ti", "Ti", "Ti", "Ti", "Ti", "Ti", "Ti", "Ti", "Ti", "Ti", "C", "C", "C", "C", "C", "Ti", "Ti", "Ti", "Ti", "Ti", "Al", "Al", "Al", "Al", "Al", "Ti", "Ti", "Ti", "Ti", "Ti", "Ti", "Ti", "Ti", "Ti", "Ti", "C", "C", "C", "C", "C", "Ag", "Ag", "Ag", "Ag", "Ag", "Ag", "Ag", "Ag", "Ag", "Ag", "Ag", "Ag", "Ag", "Ag", "Ag", "Ag", "Ag", "Ag", "Ag", "Ag", "Ag", "Ag", "Ag", "Ag", "Ag", "Ag", "Ag", "Ag", "Ag", "Ag", "Ag", "Ag", "Ag", "Ag", "Ag", "Ag", "Ag", "Ag", "Ag", "Ag"], "positions_angstrom": [[-2.104, 2.108, 11.864], [-2.156, 6.224, 11.872], [-2.054, 10.518, 11.898], [-6.201, 6.12, 11.895], [2.135, 6.231, 11.879], [-4.128, 4.155, 11.699], [-4.15, 8.324, 11.824], [4.122, 8.336, 11.76], [0.014, 4.148, 11.903], [-0.009, 8.306, 11.888], [-2.053, 4.153, 9.822], [-2.068, 8.321, 9.85], [-6.243, 4.159, 9.785], [2.078, 4.155, 9.86], [2.06, 8.321, 9.841], [-4.168, 2.068, 9.811], [-4.158, 6.246, 9.804], [-4.163, 10.396, 9.825], [0.001, 2.081, 9.828], [-0.001, 6.231, 9.889], [-2.083, 2.076, 9.809], [-2.076, 6.239, 9.817], [-2.084, 10.401, 9.826], [-6.239, 6.238, 9.826], [2.077, 6.236, 9.824], [-2.08, 2.08, 7.746], [-2.08, 6.241, 7.746], [-2.08, 10.401, 7.746], [-6.241, 6.241, 7.746], [2.08, 6.241, 7.746], [-4.16, 4.16, 7.746], [-4.16, 8.321, 7.746], [0.0, 0.0, 7.746], [-0.0, 4.16, 7.746], [-0.0, 8.321, 7.746], [-2.08, 4.16, 5.813], [-2.08, 8.321, 5.813], [-6.241, 4.16, 5.813], [2.08, 4.16, 5.813], [2.08, 8.321, 5.813], [-4.16, 2.08, 5.815], [-4.16, 6.241, 5.815], [-4.16, 10.401, 5.815], [-0.0, 2.08, 5.815], [-0.0, 6.241, 5.815], [-2.08, 2.08, 5.5], [-2.08, 6.241, 5.5], [-2.08, 10.401, 5.5], [-6.24, 6.241, 5.5], [2.08, 6.241, 5.5], [2.993, 14.915, 14.36], [2.391, 12.159, 14.038], [2.081, 8.632, 13.98], [5.705, 14.243, 14.486], [-0.015, 15.148, 14.048], [-0.512, 12.279, 14.173], [-0.795, 9.394, 14.198], [5.27, 11.486, 14.218], [-3.326, 12.7, 14.162], [0.245, 18.139, 14.054], [4.582, 16.117, 16.311], [4.03, 13.054, 16.324], [3.623, 10.169, 16.132], [3.331, 7.276, 16.237], [1.593, 16.499, 16.201], [1.156, 13.583, 16.213], [0.852, 10.668, 16.139], [-1.252, 16.78, 16.247], [-1.74, 13.95, 16.194], [-2.116, 11.02, 16.191], [2.862, 14.781, 18.256], [2.446, 11.868, 18.256], [2.03, 8.956, 18.256], [5.775, 14.365, 18.256], [-0.05, 15.197, 18.256], [-0.466, 12.284, 18.256], [-0.882, 9.372, 18.256], [5.359, 11.452, 18.256], [-3.378, 12.701, 18.256], [0.366, 18.109, 18.256], [4.526, 16.029, 20.293], [4.11, 13.117, 20.293], [3.694, 10.204, 20.293], [3.278, 7.292, 20.293], [1.614, 16.445, 20.293], [1.198, 13.533, 20.293], [0.782, 10.62, 20.293], [-1.298, 16.861, 20.293], [-1.714, 13.949, 20.293], [-2.13, 11.036, 20.293]]}, "structure_relaxed_by_DFT": {"cell_angstrom": [[4.16, 8.321, 0.0], [-8.321, 4.16, 0.0], [0.0, 0.0, 25.793]], "elements": ["Ti", "Ti", "Ti", "Ti", "Ti", "Al", "Al", "Al", "Al", "Al", "Ti", "Ti", "Ti", "Ti", "Ti", "Ti", "Ti", "Ti", "Ti", "Ti", "C", "C", "C", "C", "C", "Ti", "Ti", "Ti", "Ti", "Ti", "Al", "Al", "Al", "Al", "Al", "Ti", "Ti", "Ti", "Ti", "Ti", "Ti", "Ti", "Ti", "Ti", "Ti", "C", "C", "C", "C", "C", "Ag", "Ag", "Ag", "Ag", "Ag", "Ag", "Ag", "Ag", "Ag", "Ag", "Ag", "Ag", "Ag", "Ag", "Ag", "Ag", "Ag", "Ag", "Ag", "Ag", "Ag", "Ag", "Ag", "Ag", "Ag", "Ag", "Ag", "Ag", "Ag", "Ag", "Ag", "Ag", "Ag", "Ag", "Ag", "Ag", "Ag", "Ag", "Ag", "Ag"], "positions_angstrom": [[-2.098, 2.106, 11.892], [-2.143, 6.221, 11.897], [-2.056, 10.497, 11.93], [-6.208, 6.138, 11.926], [2.135, 6.23, 11.902], [-4.128, 4.158, 11.654], [-4.146, 8.322, 11.76], [4.124, 8.333, 11.714], [0.02, 4.146, 11.84], [-0.013, 8.307, 11.84], [-2.055, 4.155, 9.798], [-2.071, 8.321, 9.838], [-6.244, 4.16, 9.774], [2.078, 4.157, 9.845], [2.061, 8.322, 9.817], [-4.164, 2.07, 9.802], [-4.158, 6.245, 9.784], [-4.158, 10.401, 9.804], [0.003, 2.083, 9.818], [0.002, 6.237, 9.868], [-2.08, 2.078, 9.821], [-2.074, 6.24, 9.825], [-2.081, 10.399, 9.84], [-6.24, 6.242, 9.838], [2.08, 6.239, 9.829], [-2.08, 2.08, 7.746], [-2.08, 6.241, 7.746], [-2.08, 10.401, 7.746], [-6.241, 6.241, 7.746], [2.08, 6.241, 7.746], [-4.16, 4.16, 7.746], [-4.16, 8.321, 7.746], [0.0, 0.0, 7.746], [0.0, 4.16, 7.746], [0.0, 8.321, 7.746], [-2.08, 4.16, 5.813], [-2.08, 8.321, 5.813], [-6.241, 4.16, 5.813], [2.08, 4.16, 5.813], [2.08, 8.321, 5.813], [-4.16, 2.08, 5.815], [-4.16, 6.241, 5.815], [-4.16, 10.401, 5.815], [-0.0, 2.08, 5.815], [-0.0, 6.241, 5.815], [-2.08, 2.08, 5.5], [-2.08, 6.241, 5.5], [-2.08, 10.401, 5.5], [-6.24, 6.241, 5.5], [2.08, 6.241, 5.5], [2.996, 14.939, 14.33], [2.387, 12.202, 13.96], [2.077, 8.575, 13.895], [5.685, 14.219, 14.45], [-0.033, 15.158, 13.99], [-0.518, 12.279, 14.112], [-0.774, 9.396, 14.153], [5.227, 11.48, 14.176], [-3.323, 12.704, 14.1], [0.237, 18.139, 13.998], [4.594, 16.118, 16.223], [4.013, 13.054, 16.237], [3.604, 10.156, 16.023], [3.323, 7.272, 16.136], [1.581, 16.505, 16.097], [1.154, 13.591, 16.11], [0.862, 10.675, 16.03], [-1.256, 16.779, 16.147], [-1.745, 13.96, 16.085], [-2.124, 11.013, 16.079], [2.86, 14.783, 18.106], [2.444, 11.871, 18.106], [2.027, 8.959, 18.106], [5.772, 14.367, 18.106], [-0.053, 15.199, 18.106], [-0.469, 12.287, 18.106], [-0.885, 9.375, 18.106], [5.356, 11.455, 18.106], [-3.381, 12.703, 18.106], [0.363, 18.112, 18.106], [4.524, 16.031, 20.143], [4.108, 13.119, 20.143], [3.692, 10.207, 20.143], [3.276, 7.294, 20.143], [1.612, 16.447, 20.143], [1.196, 13.535, 20.143], [0.78, 10.623, 20.143], [-1.301, 16.863, 20.143], [-1.717, 13.951, 20.143], [-2.133, 11.039, 20.143]]}, "run_times": ["search of a film's placings with PET-MAD (90 atoms): 27 s on 16 vCPUs (AMD EPYC).", "r²SCAN+rVV10 relaxation of a slab, 5 runs (40 to 90 atoms): 31 to 209 s each on 16 vCPUs (AMD EPYC, Intel Xeon)."]}